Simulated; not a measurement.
{"fragment": "CHCHCHCHC", "formula": "C5H4", "face": "Ni(111)", "about": "Part of a network of reactions for the thermal atomic layer deposition of Ni on itself. The slab was cut from the crystal at rev-vdW-DF2's lattice (a = 3.497 Å), and is 6.1 Å thick, with its lowest 50% of atoms held. It's a magnet in rev-vdW-DF2, with up to 0.7 μB on an atom, and the learned potentials that proposed its structures take no spin. In rev-vdW-DF2's tests of this slab with Cl, CO and an adatom, a finer k-mesh than the energies' moved an energy of adsorption by up to 0.01 eV (0.8%), a wider cell (where the site was the same) by 0.007 eV (0.4%), and more held layers by 0.01 eV (0.6%), where the percentages are of those energies' mean size. r²SCAN+rVV10 makes the clean slab a stronger magnet than rev-vdW-DF2 does (0.81 μB an atom against 0.65), and can stand apart on it: counted from CH₄ and H₂, it puts a C atom 0.48 eV higher, against at most 0.13 on the pure metals without spin.", "method": "Plane-wave PAW DFT. rev-vdW-DF2 made the structures and vibrations, from starts that learned potentials proposed, and r²SCAN+rVV10, optB88-vdW and RPBE are single points on those structures. optB88-vdW is close kin to rev-vdW-DF2, so their agreement shows little, and RPBE has no dispersion, so it binds large fragments too weakly. A star marks what is adsorbed. Each fragment is alone in its cell on a clean face, where a film that grows is crowded and rough. Energies are electronic, with no zero-point energy unless they say so. The slab is Ni64, with its lowest 32 atoms held, in a cell of 0.85 nm² by 22.5 Å, with a dipole correction. Its k-mesh is 2×2 shifted for structures and 3×3 shifted for energies, which are extrapolated from a Gaussian smearing of 0.2 eV. Each energy had a search for lower electronic states. rev-vdW-DF2's also tested for a magnet, and the other methods have spin only where it found one. Free molecules and solids were relaxed in rev-vdW-DF2 too, in cells and meshes of their own, and each method has one cutoff for them and the slab. Atoms count as bonded within 1.22 times the sum of their covalent radii plus 0.1 Å, and hollows of different stacking aren't told apart. Wavenumbers are with the slab held still, so by the reduced mass the stretch of a bond to one of its atoms is too low, by up to about half where that atom is much the lighter.", "search": "The learned potential PET-MAD relaxed 112 starts, which were made by docking it at random sites. It then tried 96 changes to the lowest. Another learned potential relaxed 144 more starts. DFT relaxed 5 of the proposed structures.", "known_errors": ["Against 9 binding energies of H, O and small molecules on Ru, Rh and Ir, derived from measurements, the mean absolute error was 0.33 eV (29% of the mean size) in rev-vdW-DF2, 0.49 (43%) in r²SCAN+rVV10, 0.33 (29%) in optB88-vdW and 0.29 (25%) in RPBE. In rev-vdW-DF2, all of them were too strong. RPBE's error is mostly that of NH₃ and two alkanes, which it binds too weakly or not at all. In rev-vdW-DF2, 7 differences between them of over 0.2 eV (0.61 on average) were 25% off, and 100% had the right sign. So rev-vdW-DF2 missed our pass mark (0.2 eV and 25%, with differences under 50% off and 85% right in sign). Trends between faces are barely tested. No measured case had a halogen, a precursor or a large ligand, or was on Mo or a compound.", "A random 75 early fragments were searched again, about three times as hard and from another seed. In rev-vdW-DF2 that found a state over 0.1 eV lower (3% of a mean formation energy) in 6 of them, by at most 0.8 eV. The larger ones among them had had about 50 to 65 starts on PET-MAD, where later ones have 112."], "first_starts_that_became_something_else_on_PET-MAD": {"cyclo[CCHCHCHCH]*": 4, "CHCCHCHC* + H*": 1, "CCHCHCC* + 2 H*": 1, "CHCHCHCCH*": 1}, "formation_energy_eV": {"reaction": "5 CH4(g) → CHCHCHCHC* + 8 H2(g)", "rev-vdW-DF2": 5.12, "r²SCAN+rVV10": 5.7, "optB88-vdW": 5.23, "RPBE": 7.05, "range": "1.93 eV, 33% of their mean size (0.58 eV without RPBE)", "signs": "agree"}, "in_rev-vdW-DF2": {"bonded": "C to 3 Ni (×2); C to 1 Ni (×2); H to 1 Ni", "bonds_to_the_slab_Å": {"C1–Ni(s)": [1.81, 1.85, 1.92], "C2–Ni(s)": [2.15], "C6–Ni(s)": [2.16], "C8–Ni(s)": [1.9, 1.95, 2.01], "H9–Ni(s)": [1.78]}, "own_bonds_Å": {"C1–C2": 1.41, "C2–H3": 1.09, "C2–C4": 1.42, "C4–H5": 1.09, "C4–C6": 1.41, "C6–H7": 1.09, "C6–C8": 1.43, "C8–H9": 1.16}, "bader_charge_e": -0.78, "bader_charges_e": {"C1": -0.42, "C2": -0.07, "H3": 0.06, "C4": -0.02, "H5": 0.05, "C6": -0.07, "H7": 0.05, "C8": -0.39, "H9": 0.03}, "work_function_eV": {"clean": 5.33, "with_it": 4.48}, "d_band_centre_of_the_bonded_atoms_when_clean_eV": -1.46, "moment_of_the_cell_μB": {"clean": 41.45, "with_it": 39.63}, "largest_move_of_a_slab_atom_Å": 0.24, "wavenumbers_cm-1": "96 163 249 261 371 398 453 474 518 588 666 740 815 821 902 969 1081 1142 1175 1192 1336 1398 1432 2422 3035 3041 3077", "poses_and_their_eV_above_it_on_the_structures_mesh": [["C to 3 Ni (×2); C to 1 Ni (×2); H to 1 Ni", 0.0], ["C to 3 Ni (×2); C to 1 Ni (×3)", 0.05], ["C to 3 Ni (×2); C to 1 Ni (×2); H to 1 Ni", 0.1]], "structure_Å": "C1 0.00 0.00 1.23; C2 -0.05 -1.06 2.16; H3 0.87 -1.41 2.64; C4 -1.28 -1.64 2.57; H5 -1.25 -2.50 3.24; C6 -2.53 -1.09 2.25; H7 -3.40 -1.46 2.81; C8 -2.70 0.06 1.41; H9 -3.58 0.72 1.78; Ni(s) -0.09 -1.51 0.06; Ni(s) -1.37 0.74 0.24; Ni(s) 1.14 0.75 0.06; Ni(s) -2.66 -1.48 0.13; Ni(s) -3.89 0.74 0.02"}, "run_times": ["a search for a fragment's poses with the learned potential PET-MAD (73 atoms): 520 s on 16 vCPUs (AMD EPYC).", "relaxations with a learned potential, and not DFT (73 atoms): 11 s on one shared H100.", "rev-vdW-DF2 relaxation of a slab, 6 runs (64 to 73 atoms): 78 to 493 s each on 16 vCPUs (AMD EPYC, Intel Xeon).", "rev-vdW-DF2 single point on a slab, with a search for lower electronic states, 4 runs (64 to 73 atoms): 145 to 222 s each on 16 vCPUs (AMD EPYC, Intel Xeon).", "r²SCAN+rVV10 single point on a slab, with a search for lower electronic states, 2 runs (64 to 73 atoms): 550 to 700 s each on 16 vCPUs (Intel Xeon).", "optB88-vdW single point on a slab, with a search for lower electronic states, 2 runs (64 to 73 atoms): 158 s each on 16 vCPUs (AMD EPYC).", "RPBE single point on a slab, with a search for lower electronic states, 2 runs (64 to 73 atoms): 205 to 316 s each on 16 vCPUs (AMD EPYC, Intel Xeon).", "rev-vdW-DF2 force constants of an adsorbate by finite differences in the DFT code, 2 runs (73 atoms): 699 to 1,427 s each on 16 vCPUs (AMD EPYC, Intel Xeon)."]}